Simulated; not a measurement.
{"material": "amorphous As₁₆Sb₈Se₇₆", "family": "chalcogenide glasses", "design": {"Ge": 0, "As": 16, "Sb": 8, "Si": 0, "Ga": 0, "chalcogens": {"Se": 100}}, "nominal_atomic_percent": {"As": 16, "Sb": 8, "Se": 76.0}, "method": "Two learned potentials were used, both NEPs fitted to r²SCAN-D3. The second is the first, fitted further with 1,739 structures of Sb with S, Se or Te. The first cooled 16 melts of about 400 atoms from 1400 K at 0.5 K/ps in LAMMPS. The second cooled 16 melts of about 400 atoms from 1400 K at 0.5 K/ps in LAMMPS. The melts were cooled under 0.1 GPa, which was then released. The density and the number density are the first potential's, at 300 K, over the 16 of its glasses that stayed amorphous. The neighbours are the second's, at 300 K, over the 16 of its own that stayed amorphous, and its density is given apart, as that hasn't been compared with measurements. The mean coordination counts an atom's neighbours, which lie within 1.18 times the sum of the covalent radii. The neighbours are counted in the same way. The rest are means over small cells of about 80 atoms, which the second potential quenched faster, at its own density. r²SCAN-D3 in the DFT code relaxed the atoms without spin, with the volume held, and HSE06 was run on the result. A gap lies between a cell's highest filled and lowest empty levels at Γ. The gap without tail states leaves about four orbitals per hundred atoms out of each band. The formation energy is from the elements' crystals, with no correction. The quench is many orders of magnitude faster than any real melt's, and the glass has no hydrogen or pores, so a deposited film may be denser or lighter. This composition may crystallise or unmix when it is really melted. The potentials' structures are approximate, which can leave the gaps a little too narrow, and the second's haven't been compared with measurements. No glass with Sb and without Ge was compared with measurements. In such selenides the first potential has given Sb four Se at 2.72 Å, where measured Ge–Ga–Sb–Se glasses have three at 2.58 Å, so its network, and with it the density, may be an artefact.", "check_against_measurements": {"summary": "This method's density was compared with 44 bulk chalcogenide glasses. It was 5% low on average and 12% low at worst, and a change between any two was off by 4.4% (root mean square). Between like glasses of one series it did no better than keeping the volume of an atom constant. The error follows the composition, for a reason that is unchecked. Ge–As–Se glasses with at most 25% Ge and at least 60% Se were 6 to 10% too light and GeS₂ 12%, while selenides with 33 to 40% Ge were within 2%, glasses with Ga within about 3%, and tellurides 0 to 5% too light. The number density is the same quantity over the known mean mass, so it has the same errors. No deposited film was compared, and nor was any gap, formation energy or coordination number.", "properties": {"density": {"bar": "met", "least_change_taken_as_resolved": "13%"}, "number density": {"bar": "met", "least_change_taken_as_resolved": "13%"}}}, "density_g_per_cm3": {"mean": 4.413, "standard_error": 0.006}, "atoms_per_nm3": {"mean": 32.509, "standard_error": 0.045}, "mean_coordination": {"mean": 2.253, "standard_error": 0.002}, "formation_energy_ev_per_atom": {"mean": -0.013, "standard_error": 0.004}, "r2scan_gap_ev": null, "r2scan_gap_without_tail_states_ev": {"mean": 1.591, "standard_error": 0.047}, "hse06_gap_ev": null, "hse06_gap_without_tail_states_ev": {"mean": 2.12, "standard_error": 0.055}, "each_glass_density_g_per_cm3": [4.404, 4.424, 4.435, 4.37, 4.441, 4.394, 4.403, 4.413, 4.406, 4.463, 4.43, 4.422, 4.401, 4.404, 4.427, 4.37], "neighbours": {"As": {"As": {"number": 0.057, "distance_angstrom": 2.529}, "Sb": {"number": 0.003, "distance_angstrom": 2.849}, "Se": {"number": 2.942, "distance_angstrom": 2.438}}, "Sb": {"As": {"number": 0.006, "distance_angstrom": 2.849}, "Se": {"number": 3.07, "distance_angstrom": 2.648}}, "Se": {"As": {"number": 0.619, "distance_angstrom": 2.438}, "Sb": {"number": 0.323, "distance_angstrom": 2.648}, "Se": {"number": 1.066, "distance_angstrom": 2.364}}}, "small_cells": {"asked": 6, "relaxed": 6, "with_hse06": 6, "whose_relaxation_ended_early": 0, "with_crystalline_order": 0}, "second_potentials_density_g_per_cm3": {"mean": 4.412, "standard_error": 0.007}, "notes_on_the_results": {"why_null": "Values of r2scan_gap_ev and hse06_gap_ev that aren't known to be sound are left out."}, "run_times": ["the first learned potential's quench at 0.5 K/ps in LAMMPS, 4 melts to a run, 4 runs (400 atoms): 4,062 to 4,581 s each on 4 vCPUs (AMD EPYC, Intel Xeon).", "the second learned potential's quench at 0.5 K/ps in LAMMPS, 16 melts to a run: 6,333 s on 16 vCPUs (AMD EPYC).", "the second learned potential's quench of small cells in LAMMPS, 6 cells to a run: 140 s on 8 vCPUs (AMD EPYC).", "r²SCAN-D3 relaxation of the atoms in the DFT code, 6 cells to a run: 491 s on 16 vCPUs (Intel Xeon).", "HSE06 single point, 6 cells to a run: 795 s on 16 vCPUs (Intel Xeon).", "r²SCAN-D3 single point, 6 cells to a run: 90 s on 16 vCPUs (AMD EPYC)."]}